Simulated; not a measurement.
{"formula": "CuPtRhS4", "space_group": "Imma", "property": "effective masses", "method": {"name": "r²SCAN without spin–orbit coupling or phonons, as the bare bands' conductivity masses, averaged over each edge's carriers at 300 K", "program": "The DFT code and BoltzTraP2 26.3.1", "known_error": "We have no test on the edges of a gap that may lie between d levels, whose masses depend strongly on the functional."}, "notes": ["A carrier's mass is the harmonic mean over directions.", "The distance to the next band is the least at one k-point, among the states within 0.1 eV of the edge.", "Spin–orbit coupling on its heavy atoms can change the masses markedly.", "Coordinates of k are in the reciprocal axes of the conventional cell.", "The remaining notes are on the crystal's structure and ground state.", "r²SCAN puts Cu's and Ag's filled d levels too high, so such a compound's gap is typically 0.6 to 1.1 eV too narrow, and can close."], "caution": "Some of these results are doubtful; see the notes after them.", "structure": {"cell": {"a": 6.953, "b": 7.032, "c": 9.889}, "sites": [["Cu", "4e", 0, 0.25, 0.6298], ["Pt", "4a", 0, 0, 0], ["Rh", "4c", 0.25, 0.25, 0.25], ["S", "8h", 0, 0.021, 0.2415], ["S", "8i", 0.2326, 0.25, 0.0107]], "relaxed_in": "r²SCAN", "starting_structure": "a calculated one from the Alexandria database"}, "values": {"electron_mass_mₑ": 0.47, "electron_masses_by_direction_mₑ": {"along b": 0.39, "along a": 0.47, "along c": 0.61}, "electron_density_of_states_mass_mₑ": 1.3, "effective_density_of_conduction_states_at_300_K_per_cm3": 3.5e+19, "conduction_bottom_at": "near k = (0.52, 0.43, 0)", "distance_to_the_next_conduction_band_eV": 0.0, "hole_mass_mₑ": 2.1, "hole_masses_by_direction_mₑ": {"along a": 1.3, "along b": 2.9, "along c": 3.2}, "hole_density_of_states_mass_mₑ": 10, "effective_density_of_valence_states_at_300_K_per_cm3": 8.2e+20, "valence_top_at": "near k = (0.33, 0.35, 0.45)", "distance_to_the_next_valence_band_eV": 0.0}, "ground_state": {"method": "r²SCAN", "program": "dft", "energy_above_hull_meV_per_atom": 0, "magnetic_order": "none"}, "notes_on_the_results": {"notes": ["HSE06 puts the valence top near k = (0.5, 0, 0), so the holes' masses may differ from these.", "The gap of these bands, 0.66 eV, is well under HSE06's with spin–orbit coupling, 1.34, but HSE06 can overstate the gaps of such compounds, so either may be the nearer."]}, "run_times": {"this_property": ["r²SCAN single point with band energies, 6 runs (14 atoms, 5×5×5 k-mesh): from 9 s (bands at 46 k-points) to 22 s (bands at 320 k-points) on 16 vCPUs (AMD EPYC), summing to 92 s.", "r²SCAN single point with band energies (14 atoms, 5×5×5 k-mesh, bands at 2 k-points): 17 s on 4 vCPUs (AMD EPYC).", "BoltzTraP2, band interpolation and Boltzmann transport (14 atoms, 6 bands, 789 irreducible k-points): 28 s on 4 vCPUs (AMD EPYC).", "Together these used 28 vCPU-minutes."]}}